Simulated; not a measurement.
{"formula": "Rb2BaSnO4", "space_group": "I-4", "property": "Mössbauer parameters", "of": {"nucleus": "119Sn"}, "method": {"name": "r²SCAN", "program": "dft", "known_error": "In our tests its isomer shifts missed 27 measured ones by 0.12 mm/s on average, and its splittings were typically a quarter off, and too large for tin(II)."}, "notes": ["The parameters are for atoms at rest. Velocities are for the γ ray of 23.87 keV. The splitting has the sign of eQVzz, for the excited level's tabulated quadrupole moment Q of −132 mb (Stone, IAEA, INDC(NDS)-0833, 2021).", "The isomer shift is against CaSnO₃ or SnO₂, from the density at the nucleus by a straight line that is fitted to the measured shifts of 27 sites. How well it ranks similar crystals hasn't been tested.", "Spin–orbit coupling is left out, which can move the gradients at and beside Sn. In our tests it moved some heavy elements' by next to nothing, and Bi's in Bi₂Se₃ by over half.", "The remaining notes are on the crystal's structure and ground state.", "The gap in r²SCAN is typically 20 to 30% too narrow, by our tests."], "structure": {"cell": {"a": 6.432, "c": 8.854}, "sites": [["Rb", "2a", 0, 0, 0], ["Rb", "2c", 0, 0.5, 0.25], ["Ba", "2b", 0, 0, 0.5], ["Sn", "2d", 0, 0.5, 0.75], ["O", "8g", 0.1706, 0.2978, 0.6378]], "relaxed_in": "r²SCAN", "starting_structure": "a calculated one from the Alexandria database"}, "values": {"sites": {"Sn": {"isomer_shift_mm_per_s": 0.6, "quadrupole_splitting_mm_per_s": -0.7, "Vzz_1e21_V_per_m2": 8.4, "asymmetry": 0, "Vzz_axis": "along c"}}}, "ground_state": {"method": "r²SCAN", "program": "dft", "energy_above_hull_meV_per_atom": 90, "magnetic_order": "none"}, "notes_on_the_results": {"notes": ["By Löwdin's projections, Sn's valence shell holds 0.89 s and 1.59 p electrons, of which the p orbital along the axis of Vzz holds 0.53 electrons, and the two across it 0.53 each on average. These counts move charge from anions to cations, so they compare only between sites with like neighbours, and to about 0.03 electron. In our tests an imbalance of under 0.2 electron followed the gradient poorly. In a few test crystals an s electron was worth about +3.6 mm/s of shift, and a p electron −0.4."]}, "run_times": {"this_property": ["r²SCAN single point with electric field gradients (8 atoms, 192 k-points): 14 s on 4 vCPUs (Intel Xeon).", "r²SCAN single point (8 atoms, 192 k-points): 22 s on 4 vCPUs (Intel Xeon).", "Together these used 2.4 vCPU-minutes."]}}